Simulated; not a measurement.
{"formula": "Lu3TaO7", "space_group": "P-1", "property": "Seebeck coefficient against doping and temperature", "of": {"carriers": "electrons"}, "method": {"name": "Boltzmann equation at a constant relaxation time, on HSE06's bands with spin–orbit coupling, as our own script fitted them to its levels and r²SCAN's", "program": "The DFT code and BoltzTraP2 26.3.1", "known_error": "In our only tests with gaps over 1 eV in r²SCAN, on three oxides and TiCoSb, whose gaps reach 2.2 eV, it fell short of all 14 measured coefficients, typically by a third."}, "notes": ["BoltzTraP2 interpolated the bands from 249 k-points that symmetry leaves distinct, and misses further points near the edges by about 1 meV.", "Each mass is that of one parabolic band with as many electrons and the same conductivity or Seebeck coefficient.", "While one sign of carrier conducts, the coefficient depends on how the relaxation time changes with energy, and not on its length. The second set of values has scattering in proportion to the density of states, which in doped crystals missed measurements by more, nearly always falling short, and sometimes had the wrong sign.", "The highest power factor is sought among the dopings of 10¹⁷ to 10²¹ per cm³ that give the coefficient the carriers' own sign, and leave the Fermi level within 0.5 eV of the gap.", "Doping only moves the Fermi level in the static crystal's bands, which is crude at 10²¹ per cm³. Phonon drag and polarons are left out, and whether the crystal can be so doped or so heated isn't calculated.", "The remaining notes are on the crystal's structure and ground state.", "In a wide-gap oxide of Ti, V, Nb, Ta, Mo or W, the gap in r²SCAN is typically 0 to 15% below the measured edge of absorption, by our tests.", "With spin–orbit coupling a gap in r²SCAN is usually too narrow, so it needn't be nearer the real one than the gap without."], "caution": "Some of these results are doubtful; see the notes after them.", "values": {"net_doping_per_cm3": [1e+18, 1e+19, 1e+20, 1e+21], "seebeck_coefficient_microvolt_per_K": {"300 K": [-644, -446, -248, -71], "600 K": [-711, -513, -315, -127], "900 K": [-753, -555, -357, -166]}, "seebeck_coefficient_with_scattering_by_density_of_states_microvolt_per_K": {"300 K": [-624, -426, -230, -46], "600 K": [-682, -484, -286, -91], "900 K": [-719, -520, -322, -128]}, "seebeck_coefficient_by_axis_microvolt_per_K": {"best conducting": {"300 K": [-646, -448, -250, -75], "600 K": [-716, -517, -320, -133], "900 K": [-759, -561, -363, -172]}, "second": {"300 K": [-640, -441, -243, -60], "600 K": [-698, -500, -302, -108], "900 K": [-736, -537, -339, -144]}, "third": {"300 K": [-619, -422, -231, -107], "600 K": [-742, -544, -350, -179], "900 K": [-795, -597, -399, -207]}}, "conductivity_over_relaxation_time_1e18_per_ohm_m_s": {"300 K": [0.013, 0.13, 1.3, 11], "600 K": [0.011, 0.11, 1.1, 9.7], "900 K": [0.0096, 0.096, 0.95, 8.5]}, "conductivity_over_relaxation_time_by_axis_1e18_per_ohm_m_s": {"best conducting": {"300 K": [0.028, 0.28, 2.7, 24], "600 K": [0.024, 0.24, 2.4, 21], "900 K": [0.021, 0.21, 2.1, 19]}, "second": {"300 K": [0.012, 0.12, 1.2, 9.2], "600 K": [0.0095, 0.095, 0.93, 7.5], "900 K": [0.0075, 0.075, 0.74, 6.2]}, "third": {"300 K": [0.00029, 0.0029, 0.027, 0.22], "600 K": [0.00025, 0.0025, 0.025, 0.26], "900 K": [0.00026, 0.0026, 0.026, 0.26]}}, "fermi_level_above_the_conduction_band_bottom_eV": {"300 K": [-0.14, -0.08, -0.02, 0.09], "600 K": [-0.32, -0.21, -0.08, 0.07], "900 K": [-0.53, -0.35, -0.17, 0.04]}, "conductivity_mass_in_electron_masses": {"300 K": [2.1, 2.1, 2.2, 2.5], "600 K": [2.5, 2.5, 2.5, 2.9], "900 K": [2.9, 2.9, 3.0, 3.3]}, "seebeck_mass_in_electron_masses": {"300 K": [3.2, 3.2, 3.1, 2.4], "600 K": [2.7, 2.7, 2.7, 2.4], "900 K": [2.5, 2.5, 2.5, 2.4]}, "highest_power_factor_over_relaxation_time_1e10_W_per_m_K2_s": {"300 K": 9.4, "600 K": 17, "900 K": 23}, "doping_at_that_power_factor_per_cm3": {"300 K": 3e+20, "600 K": 5e+20, "900 K": 9e+20}, "seebeck_coefficient_at_that_power_factor_microvolt_per_K": {"300 K": -171, "600 K": -174, "900 K": -178}, "gap_of_these_bands_eV": 5.02}, "structure": {"cell": {"a": 6.235, "b": 6.353, "c": 7.437, "alpha": 73.27, "beta": 89.65, "gamma": 82.18}, "sites": [["Lu", "2i", 0.2647, 0.4613, 0.3851], ["Lu", "2i", 0.2681, 0.4525, 0.8939], ["Lu", "2i", 0.4549, 0.9926, 0.7492], ["Ta", "1a", 0, 0, 0], ["Ta", "1b", 0, 0, 0.5], ["O", "2i", 0.0734, 0.6635, 0.1096], ["O", "2i", 0.0797, 0.6753, 0.5471], ["O", "2i", 0.095, 0.9513, 0.7629], ["O", "2i", 0.2939, 0.0684, 0.0204], ["O", "2i", 0.2944, 0.0735, 0.4465], ["O", "2i", 0.4448, 0.3457, 0.6659], ["O", "2i", 0.463, 0.3605, 0.1593]], "relaxed_in": "r²SCAN", "starting_structure": "a guess, made by putting other elements into another crystal's structure, and relaxing or resizing it with learned potentials"}, "ground_state": {"method": "r²SCAN", "program": "dft", "energy_above_hull_meV_per_atom": 8, "magnetic_order": "none"}, "notes_on_the_results": {"notes": ["The bands are r²SCAN's, corrected by a fit to HSE06's own levels at 52 k-points. Near the edges the fit misses a point that is left out of it by about 8 meV, on average.", "The bands have a gap of 5.02 eV, against a gap of 3.63 eV in r²SCAN with spin–orbit coupling.", "Within 0.3 eV of their bottom, the conduction bands have minima at the zone-boundary point k = (0.5, 0, 0) (one valley) and at Γ (one valley, 0.20 eV higher). Here k is in the reciprocal axes of the conventional cell. Valleys with a barrier of under 15 meV between them count as one.", "The values without an axis are for grains of all orientations side by side. In so low a symmetry the axes are the conductivity's principal ones, which are found anew at each doping and temperature. It can conduct under 5% as well along the third as it does at best, so the coefficient there is of little use."]}, "run_times": {"this_property": ["r²SCAN+SOC single point with band energies, 8 runs (22 atoms, 36 k-points): from 25 s (bands at 7 k-points) to 69 s (bands at 62 k-points) on 16 vCPUs, summing to 6.7 min.", "Gaussian-process model of a hybrid's correction to the bands, 4 runs: 2 to 3 s each on 4 vCPUs, summing to 10 s.", "HSE06+SOC single point with band energies, 7 runs (22 atoms, 18 k-points, bands at 6 k-points, light settings): 1.8 to 3.6 min each on 32 vCPUs (Intel Xeon), summing to 17 min.", "BoltzTraP2, band interpolation and Boltzmann transport (22 atoms, 17 bands, 249 irreducible k-points): 9 s on 4 vCPUs (AMD EPYC).", "BoltzTraP2, band interpolation and search for valleys (22 atoms, 17 bands, 249 irreducible k-points): 4 s on 4 vCPUs (AMD EPYC).", "Together these used 11 vCPU-hours."]}}